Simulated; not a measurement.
{"formula": "NiSn2F6", "space_group": "C2/c", "property": "magnetic ground state among collinear orders", "method": {"name": "r²SCAN+U (U = 2.4 eV on Ni)", "program": "dft", "known_error": "On oxides and halides with a U in our tests, it told rightly whether a magnet has a net moment or is an antiferromagnet in 158 of 184, missed measured ordered moments by 0.3 μB on average, and gave an order to 10 of 11 that really have none. Its competing phases and elements may have used any of our builds. Put on one zero, their energies agreed within 0.13 meV per atom in nine of ten, but about one magnetic run in fifty ended in another state."}, "notes": ["The moments are spins alone, and a site's is that within a sphere whose radius is about 0.4 of its atom's shortest bond.", "The values with spin–orbit coupling rest on a further run, with no atom moved and the spins started along c. All the others leave it out.", "In our tests on five chlorides and bromides, the gap in r²SCAN with a U was up to 1.5 eV too narrow. We have tested no fluoride, whose gap may be several eV too narrow."], "caution": "Some of these results are doubtful; see the notes after them.", "structure": {"cell": {"a": 9.562, "b": 11.498, "c": 5.409, "beta": 105.03}, "sites": [["Ni", "4e", 0, 0.0676, 0.25], ["Sn", "8f", 0.157, 0.3727, 0.1206], ["F", "8f", 0.0957, 0.389, 0.4669], ["F", "8f", 0.118, 0.0561, 0.6174], ["F", "8f", 0.1282, 0.1933, 0.175]], "relaxed_in": "r²SCAN+U (U = 2.4 eV on Ni)", "starting_structure": "a calculated one from the Alexandria database"}, "values": {"magnetic_order": "antiferromagnetic", "kind_of_order_is_decided_in_this_method": true, "net_moment_μB_per_formula_unit": 0.0, "site_moments_μB": {"Ni": [1.75, -1.75]}, "with_spin_orbit": {"sizes_of_spin_moments_μB": {"Ni": 1.75}}, "without_it_on_the_same_k_points": {"sizes_of_spin_moments_μB": {"Ni": 1.75}}, "list_of_orders": [{"order": "the ground state's order (spins opposed in all of the Ni–Ni pairs at 3.12 Å, all at 6.41 Å and none at 7.48 Å)", "energy_meV_per_magnetic_atom": -0.8}, {"order": "spins opposed in all of the Ni–Ni pairs at 3.12 Å, half at 6.41 Å and half at 7.48 Å", "energy_meV_per_magnetic_atom": -0.6}, {"order": "spins opposed in half of the Ni–Ni pairs at 3.12 Å, all at 6.41 Å and half at 7.48 Å", "energy_meV_per_magnetic_atom": -0.5}, {"order": "spins opposed in all of the Ni–Ni pairs at 3.12 Å, none at 6.41 Å and all at 7.48 Å", "energy_meV_per_magnetic_atom": -0.5}, {"order": "parallel spins", "energy_meV_per_magnetic_atom": 0}]}, "ground_state": {"method": "r²SCAN+U", "program": "dft", "energy_above_hull_meV_per_atom": 81}, "notes_on_the_results": {"notes": ["By their coarse meshes of k-points, the list's energies can be several meV off.", "The lowest orders that were compared lie within 1 meV per magnetic atom of each other, so in this method the crystal would order only below about 10 K, if at all, unless other pairs of spins couple more strongly.", "In a separate calculation of its elastic constants at 0 K, a strain lowered the structure's energy, so it came out mechanically unstable. These values are for it undistorted.", "Spins are opposed in all of the Ni–Ni pairs at 3.12 Å. The spins form alternating (001) layers, 2.6 Å apart.", "This is the lowest state found from 11 collinear starts. The list's distances and energies, per Ni, are from rougher runs with fewer k-points, on the structure relaxed from parallel spins. With the full k-points, and relaxed only where that promised a gain, this state lies 0.8 meV per Ni below parallel spins. Relaxing this order promised next to no gain, so its structure is the one to which the parallel start relaxed. The list leaves out further states, from −0.4 up."]}}